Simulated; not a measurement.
{"formula": "Nb2O2(Se2O5)(SeO3)2", "space_group": "Pc", "property": "point defect", "of": {"defect": "interstitial H"}, "method": {"name": "HSE06 supercell at one k-point, with the atoms held where r²SCAN left them after a search in PBEsol, and corrected for its size", "program": "VASP 6.6.1, with our DFT code for the band gap and the permittivities, and pydefect 0.10.1 for the correction", "known_error": "Hydrogen's levels were 0.09 eV from measured ones on average in eight semiconductors, though in wide gaps it came out deep where a shallow state is also seen."}, "notes": ["Charges from +1 to −1 were calculated, in a supercell of 76 atoms whose images lie 10.1 Å apart. There, at one mean-value k-point, away from Γ, VASP relaxed eleven defect structures with PBEsol, and then, with r²SCAN, the best at each charge that the defect held. A relaxation stops, often at its first step in the second functional, once it is predicted to gain under 4 meV more in the first or 8 meV in the second, and that gain is counted. One that runs out of steps may have up to 50 meV left. The size correction (after Kumagai and Oba) uses a static permittivity of 12.0 to 19.3 by axis.", "Only its likeliest places were calculated, so a lower one may have been missed. Only the nearest neighbours are listed, so longer bonds may be left out.", "In such a compound of Nb, HSE06's gap may be too wide as well as too narrow, and the levels' depths err with it.", "The remaining notes are on the crystal's structure and ground state.", "The gap in r²SCAN is typically 20 to 30% too narrow, by our tests."], "values": {"host_band_gap_eV": 3.71, "stable_charges": [1, -1], "transition_levels": [{"charges": "+1/-1", "above_valence_band_eV": 3.0, "below_conduction_band_eV": 0.72}]}, "structure": {"cell": {"a": 11.461, "b": 6.724, "c": 7.59, "beta": 108.95}, "sites": [["Nb", "2a", 0, 0.0043, 0], ["Nb", "2a", 0.3496, 0.4932, 0.8893], ["Se", "2a", 0.0126, 0.4442, 0.7393], ["Se", "2a", 0.336, 0.0567, 0.1524], ["Se", "2a", 0.6613, 0.4824, 0.4333], ["Se", "2a", 0.6739, 0.0709, 0.7794], ["O", "2a", 0.0034, 0.0781, 0.2282], ["O", "2a", 0.011, 0.2871, 0.5592], ["O", "2a", 0.168, 0.4784, 0.8323], ["O", "2a", 0.1828, 0.0144, 0.0538], ["O", "2a", 0.3327, 0.2156, 0.3279], ["O", "2a", 0.3552, 0.4212, 0.6647], ["O", "2a", 0.3595, 0.2133, 0.9899], ["O", "2a", 0.5305, 0.4727, 0.5034], ["O", "2a", 0.5879, 0.0995, 0.3288], ["O", "2a", 0.6775, 0.246, 0.964], ["O", "2a", 0.7669, 0.4157, 0.626], ["O", "2a", 0.8205, 0.0212, 0.3891], ["O", "2a", 0.9921, 0.287, 0.9028]], "relaxed_in": "r²SCAN", "starting_structure": "a calculated one from the Materials Project"}, "ground_state": {"method": "r²SCAN", "program": "our DFT code", "energy_above_hull_meV_per_atom": 0, "magnetic_order": "none"}, "notes_on_the_results": {"notes": ["VASP then ran HSE06 on four of the defect's structures and on the perfect cell, with the atoms held. Those are the states that were stable in r²SCAN or might become so, and the hybrid hasn't tested any other charge. The valence-band top is the perfect cell's highest level, moved by r²SCAN's step from its k-point to the true top, and the gap of 3.7 eV is HSE06's by our DFT code.", "As the Fermi level rises through the gap, the defect's charge goes from +1 to −1. (+1/−1) lies 3.00 eV above the valence-band top and 0.72 eV below the conduction-band bottom. It takes more than one electron at once (negative U), and there the charge 0 lies 0.15 eV higher.", "Counting from the valence-band top, the study from r²SCAN's energies, in the same gap, has (+1/−1) at 2.86 eV.", "At a charge of +1, it has 1 O at 0.97 Å. At a charge of −1, it has 1 Se at 1.49 Å."]}, "run_times": {"this_property": ["Our DFT code, r²SCAN single point (38 atoms, 18 k-points): 18 s on 4 vCPUs (AMD EPYC).", "Our DFT code, HSE06 single point with band energies (38 atoms, 18 k-points, bands at 1 k-point): 8.9 min on 16 vCPUs (Intel Xeon).", "Our DFT code, r²SCAN single point with band energies (38 atoms, 36 k-points, bands at 4 k-points): 10 s on 16 vCPUs (AMD EPYC).", "Our DFT code, r²SCAN DFPT Γ-point phonons, permittivity and Born charges with their ground state (38 atoms, 24 k-points, further k-points of its own for the field's response): 11 s on one H100 GPU.", "pydefect, finite-size charge corrections, 20 runs: 2 to 3 s each on 4 vCPUs, summing to 47 s.", "Its runs, timed or not, include those on the perfect crystal, and the semilocal search for the defect's structures."]}}